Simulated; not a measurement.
{"property": "formation energy and charge levels of a defect in a 2D semiconductor or insulator", "host": "monolayer WS₂ (2H)", "formula": "WS2", "defect": "Hg on a site of W", "symbol": "Hg_W", "series": ["Atoms on a site of W, in monolayer WS₂, with what is put in changing", "Monolayers with Hg on the site of a cation, with the host changing"], "method": "Plane-wave PAW DFT in our DFT code, on a free-standing monolayer that repeats only in its plane, with no symmetry and no vibrations. r²SCAN+rVV10 made 90 rough relaxations in a cell of 48 sites at one k-point, from different sites, remade bonds, random moves and net spins, and from the lowest neutral shapes among 120 relaxations in a learned potential. The search had no starts from the learned potential PET-MAD. In 3,051 other cases its starts gave a neutral form over 0.1 eV (4% of a typical gap) below the other first starts' in 1.0%, and such a form of another defect in 2.4%. That test covered only neutral states. r²SCAN+rVV10 relaxed the lowest few at each charge in the main cell of 108 sites at Γ, and HSE06, which has no dispersion here, relaxed the lowest few of those, and each charge's shape at the next. r²SCAN+rVV10 also tried HSE06's lowest. rev-vdW-DF2 relaxed only r²SCAN+rVV10's lowest, or failing that HSE06's. Each of these three functionals has its own lattice, which is held. Forces were brought under 0.025 eV/Å. The charges from −2 to +2 were tried. The screened hybrid is a single point on HSE06's structure. It is r²SCAN with a share of exact exchange that follows the sheet's calculated screening, from 7% at short range to 100% at long range. Spin–orbit coupling is only in the values that name it, which are single points with any moment along the normal. Each listed charge's lowest state in the main cell was tested by our DFT code's search for lower electronic states. A charged cell is corrected to a lone defect by our own form of the dielectric-slab correction (after Komsa and others, Phys. Rev. X 4, 031044), with r²SCAN+rVV10's static polarisabilities and the far atoms' potentials. The large cell has 243 sites.", "lab_check_and_known_error": "This kind missed its lab check for levels, sites and ionisation energies, and passed it for the type of doping. The levels were measured by tunnelling in Mo and W dichalcogenides on substrates, while these sheets are free, and are themselves uncertain by 0.1 to 0.35 eV. With spin–orbit shifts added, HSE06's one-electron levels missed 21 measured depths by 0.30 eV on average (14% of the gap, against a mark of 10%), mostly by being shallower, and ordered 87% of clearly different pairs rightly. Its charge transition levels missed 12 by 0.29 eV (15%), the screened hybrid's by 0.27 (14%), and both ordered only 55% rightly. HSE06 had the measured type of doping in 24 of 26 cases, and the site, shape or spin in 10 of 14, some of them measured on thicker crystals, and two hosts' ionisation energies missed by 3% on average. Before doubtful measurements were set aside those were 25 of 29, 10 of 15 and, for three hosts, 6%. No formation energy was checked against a measurement. In r²SCAN+rVV10, and mostly in Mo and W dichalcogenides, a cell about twice as large moved formation energies and levels by 0.02 eV on average (under 1% of the mean energy or gap), though a shallow carrier's can move by 0.2. In that functional VASP repeated 49 formation energies to 0.02 eV on average (0.7% of their mean size), and 99 levels to under 0.01 eV (0.3% of the gap). In 59 cases from across this kind, a search with three times the starts found an HSE06 state that was over 0.1 eV lower (4% of a typical gap) at 10 of 195 charges, by up to 0.85 eV, though at none in a Mo or W dichalcogenide.", "definitions": "A defect counts as named while its guests stay near their sites and no other atom leaves its own by most of a bond. Other defects of the same atoms, such as swaps, weren't searched in full. Charge transition levels are thermodynamic, between the lowest shapes and spins found at each charge, and include the weakly screened energy of charging a sheet in vacuum. Of the band gaps, only the screened hybrid's and G₀W₀'s have that energy too, so a level just beyond another method's edge (a negative depth) can be inside a free sheet's gap. The screened hybrid's depths can be a few tenths of an eV too large, as its gap is mostly wider than G₀W₀'s and lacks spin–orbit coupling. A substrate or a dielectric would narrow the gap, and make donors and acceptors shallower. A carrier spreads over the cell if its mean weight on the outer half of the atoms is over 60% of that on all. A charge that is only such a carrier isn't counted, and a method that doesn't hold a charge has no value for its levels. A defect that is positive at mid-gap acts as a donor, and one that is negative as an acceptor, while a neutral one may still be a deep trap. There two charges are given where a level lies within 0.1 eV, and a neutral defect's spread carrier counts as given up. The screening length is 2π times the in-plane polarisability. One-electron levels are Kohn–Sham eigenvalues above that method's valence band, aligned by the far atoms with no charge correction. They're among the ten bands on either side of the last filled one, less those that spread over the cell. Without spin or spin–orbit coupling each holds two electrons. HSE06's solid reservoirs have r²SCAN+rVV10's cells, which are scaled to its own minimum unless they hold layers, chains or molecules, or are mercury. In a limit that is rich in one of the host's elements, the monolayer sets the other's, and no further compound is considered. A method in which the monolayer is unstable against its elements has no such limits. Heights count from the bent sheet, and nearest atoms are in Å from the defect's middle, with z along the normal. Moments are Hirshfeld's. A small v is a vacancy.", "notes": ["Hg_W(0) has another spin within 0.05 eV in HSE06, so its spin is undecided.", "Hg_W(0) ended with other moments in r²SCAN+rVV10 with spin–orbit coupling than it started with.", "In HSE06 the level to the charge +2 lies well inside the valence band, and isn't listed.", "In the screened hybrid the charge -2 is stable over less than 0.15 eV, which is within the method's error."], "host_values": {"lattice_constants_Å": {"HSE06": [3.159], "r²SCAN+rVV10": [3.17], "rev-vdW-DF2": [3.173]}, "bonds_in_HSE06_Å": {"W–S": [2.4]}, "band_gap_eV": {"HSE06": 2.36, "screened hybrid": 2.93, "r²SCAN+rVV10": 1.97, "rev-vdW-DF2": 1.86, "r²SCAN+rVV10 with spin–orbit coupling": 1.71, "G₀W₀ from r²SCAN, on HSE06's structure": 2.7}, "valence_band_from_the_vacuum_eV": {"HSE06": -6.11, "screened hybrid": -6.43, "r²SCAN+rVV10": -5.95, "rev-vdW-DF2": -5.93, "r²SCAN+rVV10 with spin–orbit coupling": -5.72}, "static_screening_length_in_r²SCAN+rVV10_Å": 37.7, "formation_energy_eV_per_formula_unit": {"HSE06": -2.74, "r²SCAN+rVV10": -2.55, "rev-vdW-DF2": -2.49}}, "formation_energy_when_neutral_eV": {"from solid Hg (R-3m) and bcc W": {"HSE06": 7.6, "r²SCAN+rVV10": 7.23, "rev-vdW-DF2": 7.16, "r²SCAN+rVV10 in the large cell": 7.18}, "on the two limits": "They are lower bounds, since a guest's own compounds with the host's elements may form first, which can raise them by several eV.", "W-rich, with Hg from solid Hg (R-3m)": {"HSE06": 7.6, "r²SCAN+rVV10": 7.23, "rev-vdW-DF2": 7.16}, "S-rich, with Hg from solid Hg (R-3m)": {"HSE06": 4.86, "r²SCAN+rVV10": 4.68, "rev-vdW-DF2": 4.67}}, "charge_with_the_Fermi_level_at_mid_gap": {"HSE06": "0", "screened hybrid": "0", "r²SCAN+rVV10": "0", "rev-vdW-DF2": "0"}, "charges_stable_within_the_gap": {"HSE06": [1, 0, -1], "screened hybrid": [1, 0, -1, -2]}, "charge_transition_levels": [{"transition": "(+1/0)", "from_the_vacuum_eV": {"HSE06": -5.69, "screened hybrid": -5.71, "r²SCAN+rVV10": -5.68, "rev-vdW-DF2": -5.69, "r²SCAN+rVV10 with spin–orbit coupling": -5.65, "r²SCAN+rVV10 in the large cell": -5.71}, "above_the_valence_band_eV": {"HSE06": 0.42, "screened hybrid": 0.72, "r²SCAN+rVV10": 0.27, "rev-vdW-DF2": 0.24, "r²SCAN+rVV10 with spin–orbit coupling": 0.07, "r²SCAN+rVV10 in the large cell": 0.24}, "below_the_conduction_band_eV": {"HSE06": 1.94, "screened hybrid": 2.21, "r²SCAN+rVV10": 1.7, "rev-vdW-DF2": 1.63, "r²SCAN+rVV10 with spin–orbit coupling": 1.64, "r²SCAN+rVV10 in the large cell": 1.73}}, {"transition": "(0/-1)", "from_the_vacuum_eV": {"HSE06": -4.73, "screened hybrid": -4.76, "r²SCAN+rVV10": -4.75, "rev-vdW-DF2": -4.77, "r²SCAN+rVV10 with spin–orbit coupling": -4.71, "r²SCAN+rVV10 in the large cell": -4.75}, "above_the_valence_band_eV": {"HSE06": 1.39, "screened hybrid": 1.67, "r²SCAN+rVV10": 1.2, "rev-vdW-DF2": 1.15, "r²SCAN+rVV10 with spin–orbit coupling": 1.01, "r²SCAN+rVV10 in the large cell": 1.2}, "below_the_conduction_band_eV": {"HSE06": 0.98, "screened hybrid": 1.25, "r²SCAN+rVV10": 0.77, "rev-vdW-DF2": 0.71, "r²SCAN+rVV10 with spin–orbit coupling": 0.7, "r²SCAN+rVV10 in the large cell": 0.77}}, {"transition": "(-1/-2)", "from_the_vacuum_eV": {"HSE06": -3.54, "screened hybrid": -3.56, "r²SCAN+rVV10": -3.58, "rev-vdW-DF2": -3.69, "r²SCAN+rVV10 with spin–orbit coupling": -3.59, "r²SCAN+rVV10 in the large cell": -3.63}, "above_the_valence_band_eV": {"HSE06": 2.58, "screened hybrid": 2.87, "r²SCAN+rVV10": 2.37, "rev-vdW-DF2": 2.24, "r²SCAN+rVV10 with spin–orbit coupling": 2.13, "r²SCAN+rVV10 in the large cell": 2.32}, "below_the_conduction_band_eV": {"HSE06": -0.21, "screened hybrid": 0.06, "r²SCAN+rVV10": -0.4, "rev-vdW-DF2": -0.37, "r²SCAN+rVV10 with spin–orbit coupling": -0.42, "r²SCAN+rVV10 in the large cell": -0.35}}], "agreement_of_the_methods": "HSE06, r²SCAN+rVV10 and rev-vdW-DF2 agree on the sign of the formation energy from the elements, and span 0.44 eV, or 6% of the largest. HSE06, screened hybrid, r²SCAN+rVV10 and rev-vdW-DF2 agree on its charge at mid-gap. From the vacuum, the 4 functionals' (+1/0) levels span 0.03 eV, or 1% of HSE06's gap. From the vacuum, the 4 functionals' (0/-1) levels span 0.04 eV, or 2% of HSE06's gap. From the vacuum, the 4 functionals' (-1/-2) levels span 0.15 eV, or 6% of HSE06's gap.", "states": [{"charge": 1, "method": "HSE06", "net_spin_μB": 1, "structure": "One Hg lies 1.78 Å along the normal from a site of W, with 3 S at 2.36 (×2) and 2.38 Å. From it, that site's other neighbours are 3 S at 3.56 (×2) and 3.82 Å. The sheet bends by 0.2 Å across the cell.", "largest_moments_μB": ["W 0.31", "W 0.31", "W 0.06", "W 0.06"], "Bader_charges_e": ["Hg +0.57"], "one_electron_levels_in_the_gap_eV": {"HSE06": ["0.31: up, filled, 61% on W, 38% on S", "1.07: up, empty, 59% on W, 40% on S", "1.12: up, empty, 55% on W, 42% on S", "2.22: up, empty, 76% on W, 24% on S", "1.09 (×2): down, empty, 60% on W, 39% on S", "1.38: down, empty, 57% on W, 40% on S"], "r²SCAN+rVV10 with spin–orbit coupling": ["0.14: filled", "0.46: empty", "0.50: empty", "0.55: empty", "0.63: empty", "0.73: empty", "1.57: empty"]}, "charge_correction_eV": 0.79, "nearest_atoms": ["Hg 0.01 0.01 1.99", "S -0.02 1.75 -1.11", "S 1.51 -0.89 -1.11", "S -1.67 -0.96 -1.31", "S -0.01 2.37 1.99", "S 2.04 -1.20 1.99", "S -2.05 -1.18 1.86", "W -1.57 2.85 0.16", "W 1.69 -2.78 0.16", "W 3.25 -0.02 0.23", "W 1.61 2.83 0.23", "W -3.29 -0.09 0.11", "W -1.72 -2.81 0.11", "S -3.18 1.79 1.64", "S -0.03 -3.65 1.64", "S 3.21 1.86 1.73"], "next_states_found": [{"higher_by_eV": {"HSE06": 0.13}, "net_spin_μB": 1, "structure": "One Hg lies 0.53 Å along the normal and 0.10 Å sideways from a site of W, with 4 S at 2.48 (×3) and 2.82 Å and 6 W at 3.24 (×2), 3.29 (×2) and 3.40 (×2) Å. From it, that site's other neighbours are 2 S at 2.87 Å."}]}, {"charge": 0, "method": "HSE06", "net_spin_μB": 2, "structure": "One Hg lies 1.75 Å along the normal from a site of W, with 3 S at 2.36 Å. From it, that site's other neighbours are 3 S at 3.59 and 3.63 (×2) Å. The sheet bends by 0.2 Å across the cell.", "largest_moments_μB": ["W 0.38", "W 0.38", "W 0.28", "W 0.28", "S 0.17"], "Bader_charges_e": ["Hg +0.56"], "one_electron_levels_in_the_gap_eV": {"HSE06": ["0.47: up, filled, 60% on W, 39% on S", "0.55: up, filled, 56% on W, 42% on S", "1.27: up, empty, 56% on W, 42% on S", "2.27: up, empty, 76% on W, 24% on S", "1.37 (×2): down, empty, 59% on W, 39% on S", "1.68: down, empty, 56% on W, 41% on S"], "r²SCAN+rVV10 with spin–orbit coupling": ["0.37 (×2): filled", "0.73 (×2): empty", "0.87 (×2): empty"]}, "nearest_atoms": ["Hg 0.00 0.01 1.96", "S 1.52 -0.88 -1.16", "S 0.01 1.82 -1.18", "S -1.57 -0.93 -1.19", "S 2.03 -1.18 1.99", "S 0.02 2.37 1.95", "S -2.04 -1.20 1.94", "W 1.65 -2.80 0.19", "W 3.25 -0.03 0.19", "W -3.25 -0.11 0.13", "W -1.53 2.87 0.13", "W -1.67 -2.84 0.19", "W 1.62 2.86 0.19", "S -3.13 1.80 1.63", "S 3.21 1.85 1.70"], "next_states_found": [{"higher_by_eV": {"HSE06": 0.01}, "net_spin_μB": 0, "structure": "One Hg lies 1.75 Å along the normal from a site of W, with 3 S at 2.37 Å. From it, that site's other neighbours are 3 S at 3.50 and 3.67 (×2) Å. The sheet bends by 0.2 Å across the cell. Its moments are opposed (a broken-symmetry state), so this isn't a true gap between multiplets."}, {"higher_by_eV": {"HSE06": 0.12}, "net_spin_μB": 2, "structure": "One Hg lies 0.12 Å along the normal and 0.07 Å sideways from a site of W, with 6 S at 2.59 (×3), 2.67 (×2) and 2.69 Å and 6 W at 3.18 (×2) and 3.30 (×4) Å."}]}, {"charge": -1, "method": "HSE06", "net_spin_μB": 3, "structure": "One Hg lies 1.76 Å along the normal from a site of W, with 3 S at 2.36 Å. From it, that site's other neighbours are 3 S at 3.62 Å. The sheet bends by 0.2 Å across the cell.", "largest_moments_μB": ["W 0.33", "W 0.33", "W 0.33", "W 0.33", "W 0.33", "W 0.33", "S 0.16"], "Bader_charges_e": ["Hg +0.55"], "one_electron_levels_in_the_gap_eV": {"HSE06": ["0.70 (×2): up, filled, 56% on W, 42% on S", "0.79: up, filled, 54% on W, 44% on S", "1.70 (×2): down, empty, 59% on W, 40% on S", "1.87: down, empty, 55% on W, 41% on S"], "r²SCAN+rVV10 with spin–orbit coupling": ["0.41: filled", "0.60 (×2): filled", "1.00: empty", "1.16: empty", "1.20: empty"]}, "charge_correction_eV": 0.78, "nearest_atoms": ["Hg 0.00 0.00 1.98", "S 1.54 -0.89 -1.16", "S 0.00 1.79 -1.17", "S -1.55 -0.89 -1.17", "S 2.04 -1.18 1.97", "S -0.01 2.36 1.97", "S -2.04 -1.18 1.96", "W -3.26 -0.05 0.18", "W -1.59 2.85 0.18", "W 1.58 2.85 0.18", "W -1.68 -2.80 0.18", "W 1.67 -2.80 0.18", "W 3.26 -0.05 0.19", "S 3.18 1.84 1.68", "S 0.00 -3.68 1.68", "S -3.19 1.84 1.68"], "next_states_found": [{"higher_by_eV": {"HSE06": 0.07}, "net_spin_μB": 1, "structure": "One Hg lies 1.71 Å along the normal from a site of W, with 3 S at 2.36 Å. From it, that site's other neighbours are 3 S at 3.56 (×2) and 3.63 Å. The sheet bends by 0.2 Å across the cell."}, {"higher_by_eV": {"HSE06": 0.15}, "net_spin_μB": 1, "structure": "One Hg lies on a site of W, with 6 S at 2.63 (×5) and 2.64 Å and 6 W at 3.24 (×2) and 3.27 (×4) Å."}]}, {"charge": -2, "method": "HSE06", "net_spin_μB": 2, "structure": "One Hg lies 1.74 Å along the normal from a site of W, with 3 S at 2.35 Å. From it, that site's other neighbours are 3 S at 3.54 (×2) and 3.69 Å. The sheet bends by 0.2 Å across the cell.", "largest_moments_μB": ["W 0.39", "W 0.39", "W 0.22", "W 0.22", "S 0.13", "S 0.13", "S 0.10"], "Bader_charges_e": ["Hg +0.55"], "one_electron_levels_in_the_gap_eV": {"HSE06": ["0.96 (×2): up, filled, 56% on W, 42% on S", "1.09: up, filled, 55% on W, 42% on S", "0.07 (×2): down, filled, 66% on S, 30% on W", "1.14: down, filled, 58% on W, 41% on S", "1.92: down, empty, 56% on W, 41% on S", "1.97: down, empty, 57% on W, 42% on S"], "r²SCAN+rVV10 with spin–orbit coupling": ["0.67: filled", "0.86 (×2): filled", "0.91: filled", "1.27: empty", "1.33: empty"]}, "charge_correction_eV": 3.14, "nearest_atoms": ["Hg 0.00 0.00 1.97", "S 1.51 -0.87 -1.11", "S -1.51 -0.88 -1.11", "S 0.00 1.85 -1.23", "S 2.03 -1.19 1.99", "S -2.03 -1.19 1.99", "S 0.00 2.37 1.92", "W 3.25 -0.08 0.18", "W -3.25 -0.08 0.18", "W 1.62 -2.84 0.23", "W -1.62 -2.84 0.23", "W -1.58 2.88 0.15", "W 1.58 2.88 0.15", "S -3.16 1.83 1.66", "S 3.16 1.83 1.66"], "next_states_found": [{"higher_by_eV": {"HSE06": 0.11}, "net_spin_μB": 0, "structure": "One Hg lies on a site of W, with 6 S at 2.63 Å and 6 W at 3.24 (×3), 3.26 and 3.30 (×2) Å. Its moments are opposed (a broken-symmetry state), so this isn't a true gap between multiplets."}, {"higher_by_eV": {"HSE06": 0.14}, "net_spin_μB": 2, "structure": "One Hg lies 0.07 Å sideways from a site of W, with 6 S at 2.62 Å and 6 W at 3.23 (×2), 3.25 (×2) and 3.33 (×2) Å."}]}], "lowest_neutral_shapes_of_the_search": [{"method": "r²SCAN+rVV10, roughly, in the small cell", "above_the_lowest_eV": 0.0, "net_spin_μB": 2, "structure": "One Hg lies 0.05 Å along the normal and 0.06 Å sideways from a site of W, with 6 S at 2.60, 2.62 (×3), 2.64 and 2.67 Å and 6 W at 3.20 (×2), 3.26 (×2) and 3.29 (×2) Å."}, {"method": "r²SCAN+rVV10, roughly, in the small cell", "above_the_lowest_eV": 0.04, "net_spin_μB": 0, "structure": "One Hg lies 0.22 Å along the normal and 0.21 Å sideways from a site of W, with 6 S at 2.54 (×2), 2.56, 2.67 and 2.74 (×2) Å and 6 W at 3.09 (×2), 3.23 (×2) and 3.42 (×2) Å."}, {"method": "r²SCAN+rVV10, roughly, in the small cell", "above_the_lowest_eV": 0.06, "net_spin_μB": 2, "structure": "One Hg lies 1.67 Å along the normal from a site of W, with 3 S at 2.35 Å. From it, that site's other neighbours are 3 S at 3.54 (×2) and 3.64 Å."}], "run_times": ["r²SCAN+rVV10 single point in our DFT code (48 atoms): 13 s on 4 vCPUs (AMD EPYC).", "r²SCAN+rVV10 rough relaxations of the search, up to eight in turn, in our DFT code, 21 runs (48 atoms): 44 to 861 s each on 4 vCPUs (AMD EPYC 9755).", "relaxations with a learned potential, and not DFT (48 atoms): 3 s on one shared H100.", "r²SCAN+rVV10 single point in our DFT code, 7 runs (108 atoms): 21 to 102 s each on 16 vCPUs (AMD EPYC, AMD EPYC 9755, Intel Xeon 6975P-C).", "r²SCAN+rVV10 relaxation in our DFT code, 19 runs (108 atoms): 72 to 493 s each on 16 vCPUs (AMD EPYC 9755, Intel Xeon 6975P-C).", "HSE06 single point in our DFT code (108 atoms): 15 s on one H200.", "HSE06 relaxation in our DFT code, 19 runs (108 atoms): 12 to 38 s each on one H100.", "HSE06 search for a lower electronic state in our DFT code, 5 runs (108 atoms): 31 to 40 s each on one H100.", "r²SCAN+rVV10 search for a lower electronic state in our DFT code, 11 runs (108 atoms): 276 to 2,186 s each on 16 vCPUs (AMD EPYC 9755, Intel Xeon 6975P-C).", "screened hybrid single point in our DFT code (108 atoms): 20 s on one H200.", "screened hybrid single point with a search for a lower electronic state in our DFT code, 5 runs (108 atoms): 47 to 82 s each on one H100.", "rev-vdW-DF2 single point in our DFT code (108 atoms): 19 s on 16 vCPUs (AMD EPYC).", "rev-vdW-DF2 relaxation with a search for a lower electronic state in our DFT code, 5 runs (108 atoms): 85 to 500 s each on 16 vCPUs (AMD EPYC 9755).", "r²SCAN+rVV10 spin–orbit single point in our DFT code (108 atoms): 9 s on one H200.", "r²SCAN+rVV10 spin–orbit single point with a search for a lower electronic state in our DFT code, 5 runs (108 atoms): 22 to 79 s each on one H100.", "r²SCAN+rVV10 single point in our DFT code (243 atoms): 12 s on one H100.", "r²SCAN+rVV10 relaxation in our DFT code, 5 runs (243 atoms): 17 to 28 s each on one H100."]}